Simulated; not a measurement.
{"formula": "TiVRhAl", "space_group": "F-43m", "property": "orbital make-up of the electronic states", "method": {"name": "r²SCAN, with Löwdin's projections of the states", "program": "our DFT code", "known_error": "In our tests on 61 crystals, our DFT code and VASP agreed within 0.05 eV on a centre and 1 point on a share nine times in ten, but another choice of orbitals often changes a share by 10 to 60% of itself, and typically moves a centre by 0.1 eV, or by 0.3 for an early metal's d and 0.7 for a metal's p."}, "notes": ["Our DFT code projects the states on free atoms' orbitals, made orthogonal by Löwdin's method, and our own script averages over energy, so counts and shares are approximate.", "A shell's centre is the mean energy of the middle 80% of its filled states, over all its element's atoms, and its marks are the means around their 10% and 90% points. Its count includes its share of the bonds, so a formally empty shell has one too.", "The shares of the highest filled and the lowest empty state are means over any states that are degenerate with them. Those within 0.3 eV can differ, since a flatter band nearby can outweigh that state.", "The rest of the states lies in shells that aren't named, such as most elements' outer s, or in no orbital, as between the atoms. Most metals' empty p shells aren't projected on, so their neighbours' counts and shares take in part of that weight.", "The remaining notes are on the crystal's structure and ground state.", "In an intermetallic compound, boride, carbide or silicide of a transition metal, the gap in r²SCAN can be too wide as well as too narrow.", "r²SCAN can choose the wrong magnetic order, or give one to a crystal that really has none."], "structure": {"cell": {"a": 6.148}, "sites": [["Ti", "4a", 0, 0, 0], ["V", "4c", 0.25, 0.25, 0.25], ["Rh", "4d", 0.75, 0.75, 0.75], ["Al", "4b", 0.5, 0.5, 0.5]], "relaxed_in": "r²SCAN", "starting_structure": "a calculated one from the Alexandria database"}, "values": {"filled_shells": {"Ti 3d": {"electrons_per_atom": 2.9, "centre_eV": -2.29, "lower_mark_eV": -4.7, "upper_mark_eV": -0.9}, "V 3d": {"electrons_per_atom": 3.9, "centre_eV": -1.83, "lower_mark_eV": -4.1, "upper_mark_eV": -0.9}, "Rh 4d": {"electrons_per_atom": 8.3, "centre_eV": -3.36, "lower_mark_eV": -4.6, "upper_mark_eV": -1.8}, "Al 3p": {"electrons_per_atom": 2.6, "centre_eV": -3.14, "lower_mark_eV": -5.3, "upper_mark_eV": -1.0}}, "shares_within_0.3_eV_of_the_valence_band_top_percent": {"V 3d": 37, "Ti 3d": 33, "Rh 4d": 17, "Al 3p": 3, "the rest": 9}, "shares_within_0.3_eV_of_the_conduction_band_bottom_percent": {"Ti 3d": 49, "V 3d": 30, "Rh 4d": 10, "Al 3p": 3, "the rest": 8}, "shares_of_the_highest_filled_state_percent": {"Ti 3d": 40, "V 3d": 31, "Rh 4d": 17, "Al 3p": 1, "the rest": 11}, "shares_of_the_lowest_empty_state_percent": {"Ti 3d": 52, "V 3d": 33, "Al 3p": 3, "Rh 4d": 2, "the rest": 10}, "other_spins_edge_below_the_valence_band_top_eV": 0.44, "other_spins_edge_above_the_conduction_band_bottom_eV": 0.13, "top_and_bottom_have_opposite_spins": true}, "ground_state": {"method": "r²SCAN", "program": "our DFT code", "energy_above_hull_meV_per_atom": 0, "magnetic_order": "ferromagnetic"}, "notes_on_the_results": {"notes": ["Energies are from the valence-band top, and states are counted down to −12 eV, or −17 for Ti 3d, V 3d and Al 3p. A shell may have gaps between its marks, so its centre is a mean and needn't be a level. Weight in a distant band can pull a mark far out, and the centre too."]}, "run_times": {"this_property": ["Our DFT code, r²SCAN single point with density of states (4 atoms, 8×8×8 k-mesh, 16×16×16 k-mesh for the density of states, spin-polarised): 27 s on 4 vCPUs (AMD EPYC)."]}}